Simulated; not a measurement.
{"material": "amorphous Ge₂₈Se₇₂", "nominal_atomic_percent": {"Ge": 28.0, "Se": 72.0}, "how_its_cells_were_made": "A learned potential (a NEP) cooled 6 melts of about 100 atoms (starting temperature 1200 K) at 0.7 K/ps, under 0.3 GPa, and another, PET-MAD, annealed them. VASP, in r²SCAN+rVV10 without spin, then relaxed each glass's atoms and volume at 0 K. The melts were cooled under a load, which was chosen to bring six trial glasses near their measured densities. So fast a quench leaves more disorder than a real glass has, and the composition may really crystallise or unmix.", "cell": "Number 1 of 6. One cell's values scatter about the glass's.", "atoms_in_the_cell": {"Ge": 28, "Se": 72}, "structure": {"method": "A learned potential's quench, last relaxed in r²SCAN+rVV10 by our DFT code.", "cubic_cell_side_angstrom": 14.448, "positions_angstrom": {"Ge": [[10.03, 9.82, 8.4], [7.42, 11.43, 2.26], [4.16, 6.44, 1.92], [4.48, 5.91, 11.05], [6.85, 8.14, 3.28], [8.5, 1.28, 5.63], [12.79, 7.38, 3.31], [11.08, 2.68, 7.53], [5.79, 13.94, 4.3], [1.62, 13.59, 7.89], [4.34, 13.22, 13.23], [0.89, 11.85, 0.61], [4.32, 4.75, 7.77], [10.28, 3.68, 13.59], [13.54, 8.66, 11.99], [12.11, 5.99, 6.3], [1.1, 13.6, 11.7], [3.37, 1.78, 6.42], [10.3, 1.39, 10.98], [7.45, 0.21, 11.63], [1.28, 13.21, 4.15], [13.2, 5.79, 14.43], [10.05, 8.73, 11.88], [9.92, 8.58, 5.09], [2.95, 8.52, 9.04], [1.52, 3.93, 1.83], [1.78, 1.08, 0.17], [8.28, 11.44, 10.14]], "Se": [[6.63, 13.13, 10.02], [9.24, 7.14, 13.49], [10.55, 11.8, 9.59], [14.14, 8.73, 4.72], [8.21, 10.21, 12.15], [4.12, 4.96, 13.18], [14.43, 13.38, 9.66], [7.42, 12.64, 0.23], [7.56, 9.24, 1.31], [7.02, 14.0, 6.32], [5.38, 6.83, 7.24], [14.07, 1.07, 1.16], [3.48, 7.02, 14.17], [13.91, 7.64, 1.25], [0.15, 2.4, 3.04], [8.83, 2.19, 0.32], [3.51, 8.14, 6.77], [3.2, 0.81, 8.57], [5.21, 3.22, 6.23], [0.08, 14.03, 6.22], [12.36, 4.56, 8.19], [12.6, 5.15, 4.13], [11.88, 2.66, 12.18], [10.7, 8.42, 2.88], [7.66, 10.03, 8.34], [3.33, 2.54, 1.15], [8.76, 5.13, 12.39], [13.58, 8.74, 9.6], [11.46, 0.84, 9.0], [6.03, 7.69, 11.04], [5.36, 11.74, 3.47], [1.91, 9.79, 0.04], [1.7, 1.39, 12.27], [7.68, 9.4, 5.11], [2.2, 11.15, 5.2], [10.44, 1.15, 1.73], [1.94, 4.6, 7.83], [3.1, 12.39, 11.42], [11.95, 1.99, 5.45], [7.58, 2.48, 3.82], [8.11, 2.33, 10.75], [6.87, 0.65, 2.53], [13.99, 12.83, 13.37], [10.47, 7.82, 9.71], [2.91, 13.47, 0.8], [9.79, 6.59, 6.35], [6.23, 5.29, 1.5], [4.48, 8.33, 3.32], [1.29, 9.56, 12.27], [1.49, 3.16, 5.99], [5.57, 0.82, 13.01], [9.43, 12.19, 3.3], [12.98, 6.34, 12.13], [7.38, 5.85, 3.47], [14.23, 11.49, 2.57], [5.25, 4.04, 9.84], [1.09, 10.01, 9.0], [10.47, 13.28, 1.45], [3.17, 11.86, 7.22], [5.62, 11.37, 13.8], [2.34, 6.53, 10.2], [3.56, 0.4, 4.48], [11.17, 10.13, 6.36], [2.43, 5.52, 3.29], [0.66, 4.43, 14.13], [11.32, 4.73, 0.98], [4.65, 9.51, 10.43], [8.76, 3.05, 7.21], [10.56, 0.11, 5.34], [13.91, 7.47, 6.72], [11.81, 9.95, 12.93], [9.64, 13.91, 12.25]]}}, "density": {"method": "The volume that VASP's r²SCAN+rVV10 gave after the learned potential's quench.", "known_error": "It was about 4% under the measured density in 32 chalcogenide glasses and films.", "g_per_cm3": 4.25}, "thermal_conductivity": {"method": "Calculated by the harmonic theory of Allen and Feldman, in r²SCAN+rVV10 without spin, by our plane-wave PAW DFT code. That relaxed the cell's atoms again at its volume, to 0.003 eV/Å, and found its force constants by perturbation theory, at 300 eV and Γ. They were interpolated to 4×4×4 wavevectors, with the long-ranged forces of the Born charges. A mode's diffusivity sums its couplings to the others by the heat flux, and we gave that sum's delta function a Gaussian's standard deviation of 0.4 meV, which is four spacings of the lower half of the modes. The modes have Bose–Einstein statistics, and the structure is frozen at every temperature. Anharmonicity, the long free paths of sound waves, any electrons' heat and a film's interfaces are left out.", "known_error": "It usually reads low, and it failed its check on changes. For about 35 chalcogenide glasses and films at room temperature, it gave a median of about 0.75 of the measured value, and 0.6 to 1.15 for eight in ten. Most bulk selenides read about 0.7, as did Ge₂Sb₂Te₅, the best-measured film, while one laboratory's films and two Te-rich glasses mostly read high. It followed the changes among bulk Ge–Ga–Se glasses, but among like tellurides it did worse than assuming none. Other temperatures are unchecked, and many such glasses soften or crystallise below 600 K.", "at_300_k_w_per_m_k": 0.141, "along_x_y_and_z_at_300_k_w_per_m_k": [0.113, 0.154, 0.157], "by_temperature_w_per_m_k": {"100 K": 0.124, "150 K": 0.133, "200 K": 0.138, "250 K": 0.14, "300 K": 0.141, "400 K": 0.143, "500 K": 0.143, "600 K": 0.144}}, "dielectric_response": {"method": "Perturbation theory in r²SCAN+rVV10 by our DFT code, on one shifted k-point, with the ions' part from the harmonic modes at Γ. One soft mode can dominate that part in a cell.", "known_error": "These weren't checked against measurements, and defect levels in a quenched cell's gap can inflate them. In 99 chalcogenide cells the electronic constant was a median 6% above that of a method in VASP, and the static one 9%. In this cell, the program warned that the k-points may be too few for this response.", "electronic_dielectric_constant": 6.43, "static_dielectric_constant": 8.89, "mean_born_charges_e": {"Ge": 2.41, "Se": -0.94}}, "run_times": ["r²SCAN+rVV10 relaxation, perturbation theory with a field and Allen–Feldman sums in our DFT code (100 atoms): 762 s on 16 vCPUs (AMD EPYC)."]}